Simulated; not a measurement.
{"material": "amorphous Ge₁₉As₁₇S₃₃Se₃₁", "family": "infrared chalcogenide glasses", "design": {"base": "S", "second": "Ge", "second_percent": 19, "third": "Se", "third_percent": 31, "fourth": "As", "fourth_percent": 17}, "nominal_atomic_percent": {"As": 17.0, "Ge": 19.0, "S": 33.0, "Se": 31.0}, "method": "A learned potential (a NEP) cooled 6 melts of about 100 atoms (starting temperature 1200 K) at 0.7 K/ps, under 0.3 GPa, and another, PET-MAD, annealed them. r²SCAN+rVV10 then relaxed each glass's atoms and volume at 0 K. The melts were cooled under a load, which was chosen to bring six trial glasses near their measured densities. So fast a quench leaves more disorder than a real glass has, and the composition may really crystallise or unmix. VASP then calculated the cells in r²SCAN+rVV10 at one k-point, without spin. A cell counts as relaxed if no force is over 0.15 eV/Å. A learned potential proposes how the ions follow a strain or a field, and directions in which it slides are pinned. That can leave one cell's modulus a fifth too high. The moduli are Voigt's averages, an upper bound. Neighbours are counted within 0.4 Å of the sum of their covalent radii but not across four-membered rings, and their means are over the atoms. The mean bond length averages each kind of bond's median. The formation energy is from the elements' crystals and molecules, whose runs had their own cutoff and k-meshes, with no correction. The electrons' responses are plain r²SCAN's. The spectrum is of independent electrons on a finer mesh, with the empty bands raised by HSE06's shift. Tauc's line is fitted where α is 100,000 to 400,000 per cm. The index is at 1550 nm, from that spectrum alone. The index leaves out the defects' absorption, below the Tauc gap or under 0.25 eV in r²SCAN. A nearly gapless cell's index can be a fifth from the others'.", "check_against_measurements": {"summary": "Against measurements on chalcogenide films and glasses, this method's mean error, and its root-mean-square error in a change, were: density 3% low and 4% (32 cases, and 1 with no value); Young's modulus 14% low and 20% (32 cases); index 7% high and 11% (18 cases); dielectric constant κ 4% high and 24% (8 cases, and 2 with no value); Tauc gap 22% low and 29% (27 cases). Over amorphous materials of all sorts, they were 1% high and 2% for 50 bond lengths, and 1% high and 13% for 53 coordination numbers. Between like materials the Tauc gap did no better than predicting no change. There were too few cases to judge dielectric constant κ. No formation energy or thermal conductivity was compared.", "properties": {"density": {"bar": "met", "least_change_taken_as_resolved": "10%"}, "Young's modulus": {"bar": "missed, with an error in a change of 20%, against a bar of 13% and 44% for predicting no change", "least_change_taken_as_resolved": "22%"}, "refractive index": {"bar": "missed, with an error in a change of 11%, against a bar of 3.5% and 22% for predicting no change", "least_change_taken_as_resolved": "13%"}, "mean bond length": {"bar": "missed, with an error in a change of 2.7% among films, against a bar of 2% and 22% for predicting no change", "least_change_taken_as_resolved": "4%"}, "mean coordination number": {"bar": "missed, with an error in a change of 13% (15% among films), against a bar of 10% and 69% for predicting no change", "least_change_taken_as_resolved": "17%"}}, "failed": {"Tauc gap, between like materials": "an error in a change of 29%, against a bar of 9% and 24% for predicting no change"}}, "remarks": ["Tauc's line is fitted to the cells' mean r²SCAN spectrum of independent electrons, raised by that much, where α is 100,000 to 400,000 cm⁻¹."], "density_g_per_cm3": {"mean": 3.557, "standard_error": 0.019, "cells": 6}, "youngs_modulus_gpa": {"mean": 14.954, "standard_error": 0.719, "cells": 6}, "refractive_index": {"mean": 2.383, "standard_error": 0.025, "cells": 4}, "static_dielectric_constant": {"mean": 8.181, "standard_error": 0.377, "cells": 4}, "tauc_gap_ev": {"mean": 2.091, "standard_error": 0.036, "cells": 4}, "mean_coordination": {"mean": 2.55, "standard_error": 0.004, "cells": 6}, "mean_bond_length_angstrom": {"mean": 2.322, "standard_error": 0.001, "cells": 6}, "formation_energy_ev_per_atom": {"mean": -0.174, "standard_error": 0.005, "cells": 6}, "reuss_lower_bound_on_youngs_modulus_gpa": 12.724, "neighbours": {"As": {"As": {"number": 0.157, "median_distance_angstrom": 2.525}, "S": {"number": 1.294, "median_distance_angstrom": 2.28}, "Se": {"number": 1.52, "median_distance_angstrom": 2.425}}, "Ge": {"S": {"number": 2.237, "median_distance_angstrom": 2.24}, "Se": {"number": 1.746, "median_distance_angstrom": 2.37}}, "S": {"As": {"number": 0.667, "median_distance_angstrom": 2.28}, "Ge": {"number": 1.288, "median_distance_angstrom": 2.24}, "Se": {"number": 0.03, "median_distance_angstrom": 2.193}}, "Se": {"As": {"number": 0.833, "median_distance_angstrom": 2.425}, "Ge": {"number": 1.07, "median_distance_angstrom": 2.37}, "S": {"number": 0.032, "median_distance_angstrom": 2.193}, "Se": {"number": 0.075, "median_distance_angstrom": 2.36}}}, "spectrum": {"note": "Near and below the gap it includes the defect states that so fast a quench leaves.", "photon_energy_ev": [1.1, 1.6, 2.1, 2.6, 3.1, 3.6, 4.1, 4.6, 5.1], "epsilon_2": [0.002, 0.128, 0.284, 1.198, 2.872, 4.804, 5.855, 6.158, 6.651]}, "notes_on_the_results": {"remarks": ["HSE06's highest filled and lowest empty levels at Γ, which may be a defect's, lie 1.72, 1.36, 1.21, 2.39 eV apart in the cells. It puts the six levels on each side of the gap 0.59 eV further apart, on average, than r²SCAN does.", "The cells' own indices are 2.430, 2.390, 2.400, 2.311, and those cells' mean density is 3.575 g/cm³."]}, "run_times": ["melt and quench on a learned NEP in LAMMPS, and an anneal on PET-MAD-S 1.6, 6 runs (96 to 104 atoms): 1,356 to 1,738 s each on 4 vCPUs (AMD EPYC).", "r²SCAN+rVV10 relaxation in VASP, 6 runs (96 to 104 atoms): 389 to 1,231 s each on 16 vCPUs (AMD EPYC, Intel Xeon).", "r²SCAN response to a field in VASP, 4 runs (96 to 104 atoms): 841 to 5,105 s each on 16 vCPUs (AMD EPYC, Intel Xeon).", "r²SCAN+rVV10 force constants in VASP, 4 runs (96 to 104 atoms): 438 to 1,805 s each on 16 vCPUs (AMD EPYC, Intel Xeon).", "r²SCAN+rVV10 elastic constants in VASP, 6 runs (96 to 104 atoms): 762 to 1,788 s each on 16 vCPUs (AMD EPYC, Intel Xeon).", "HSE06 levels in VASP, 4 runs (96 to 104 atoms): 147 to 250 s each on 16 vCPUs (AMD EPYC).", "r²SCAN optical spectrum in VASP, 4 runs (96 to 104 atoms): 627 to 1,286 s each on 16 vCPUs (AMD EPYC)."]}